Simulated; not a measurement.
{"formula": "Cu2PdSiS4", "space_group": "I-42m", "property": "band gap", "method": {"name": "HSE06, without phonons or spin–orbit coupling", "program": "dft", "known_error": "In our tests HSE06 closed several narrow gaps, of up to 0.3 eV, and an optical one of 0.75 eV. A zero can also be false where the real crystal has a lower symmetry."}, "notes": ["The calculation keeps the crystal's symmetry, so it could miss a gap that needs orbitals or charges to order, or atoms to pair."], "structure": {"cell": {"a": 5.411, "c": 9.807}, "sites": [["Cu", "4d", 0, 0.5, 0.25], ["Pd", "2a", 0, 0, 0], ["Si", "2b", 0, 0, 0.5], ["S", "8i", 0.2296, 0.2296, 0.3766]], "relaxed_in": "r²SCAN", "starting_structure": "a calculated one from the Alexandria database"}, "values": {"band_gap_eV": 0.0}, "ground_state": {"method": "r²SCAN", "program": "dft", "energy_above_hull_meV_per_atom": 88, "band_gap_eV": 0.0, "magnetic_order": "none"}, "run_times": {"this_property": ["HSE06 single point with band energies (8 atoms, 5×5×5 k-mesh, bands at 9 k-points): 19 s on 16 vCPUs (AMD EPYC).", "HSE06 single point (8 atoms, 5×5×5 k-mesh): 15 s on 16 vCPUs (AMD EPYC).", "Together these used 9.1 vCPU-minutes."]}}